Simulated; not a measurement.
{"formula": "AgAu3Zn4", "space_group": "R-3m", "property": "Bader charges", "method": {"name": "r²SCAN, with Bader's analysis of the density", "program": "our DFT code", "known_error": "In our tests on over 100 crystals, our DFT code's and VASP's mean charges of an element differed by 0.01 e in the median, and by about 0.3 e at most, in perchlorates, where our DFT code's match a calculation with all the electrons."}, "notes": ["Sites are numbered by element in the order of the structure's list, and are given only where an element's atoms differ by 0.05 e or more.", "A Bader charge is not an oxidation state: in a salt it's usually smaller, and in an alloy it also counts how the atoms share the space.", "Our own script averages the atoms' charges, and gives any maximum of the density on a bond between two like atoms of a non-metal or metalloid to those atoms.", "Electrons between the atoms, as in an electride, count as an atom's unless the density has a maximum there.", "The values leave out spin–orbit coupling."], "structure": {"cell": {"a": 4.448, "c": 21.845}, "sites": [["Ag", "3a", 0, 0, 0], ["Au", "3b", 0, 0, 0.5], ["Au", "6c", 0, 0, 0.2543], ["Zn", "6c", 0, 0, 0.1273], ["Zn", "6c", 0, 0, 0.3773]], "relaxed_in": "r²SCAN", "starting_structure": "a calculated one from the Alexandria database"}, "values": {"mean_charges_e": {"Ag": -0.1, "Au": -0.71, "Zn": 0.56}, "charges_of_unlike_sites_e": {"Au1": -0.67, "Au2": -0.73}, "mean_basin_volumes_Å3": {"Ag": 16.8, "Au": 20.4, "Zn": 11.7}}, "ground_state": {"method": "r²SCAN", "program": "our DFT code", "energy_above_hull_meV_per_atom": 4, "magnetic_order": "none"}, "run_times": {"this_property": ["Our DFT code, r²SCAN single point with Bader charges (8 atoms, 864 k-points): 24 s on 4 vCPUs (AMD EPYC)."]}}